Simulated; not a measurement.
{"formula": "Ca4Ag", "space_group": "I-42d", "property": "orbital make-up of the electronic states", "method": {"name": "r²SCAN, with Löwdin's projections of the states", "program": "our DFT code", "known_error": "In our tests on 61 crystals, our DFT code and VASP agreed within 0.05 eV on a centre and 1 point on a share nine times in ten, but another choice of orbitals often changes a share by 10 to 60% of itself, and typically moves a centre by 0.1 eV, or by 0.3 for an early metal's d and 0.7 for a metal's p."}, "notes": ["Our DFT code projects the states on free atoms' orbitals, made orthogonal by Löwdin's method, and our own script averages over energy, so counts and shares are approximate.", "A shell's centre is the mean energy of the middle 80% of its filled states, over all its element's atoms, and its marks are the means around their 10% and 90% points. Its count includes its share of the bonds, so a formally empty shell has one too.", "Energies are from the Fermi level, and states are counted down to −12 eV. A shell may have gaps between its marks, so its centre is a mean and needn't be a level. Weight in a distant band can pull a mark far out, and the centre too.", "Densities of states are of both spins, and are converged to about 5%, except beside narrow peaks and in dips. Those at the Fermi level are averaged over about 0.1 eV, so beside a steep edge they take in its tail.", "The rest of the states lies in shells that aren't named, such as most elements' outer s, or in no orbital, as between the atoms. Most metals' empty p shells aren't projected on, so their neighbours' counts and shares take in part of that weight.", "The empty d shell of Ca is projected on for the shares, and not for the counts.", "The d shell of Ca is wide enough to take in part of the neighbours' states, so its weight at the Fermi level can be too high."], "values": {"filled_shells": {"Ag 4d": {"electrons_per_atom": 9.9, "centre_eV": -5.27, "lower_mark_eV": -5.4, "upper_mark_eV": -5.2}}, "states_at_the_fermi_level_per_eV_per_atom": 0.78, "mean_states_per_eV_per_atom_in_ranges_from_the_fermi_level": {"−1.5 to 0 eV": 0.6, "−0.3 to 0 eV": 0.68, "0 to 0.3 eV": 0.89, "0 to 1.5 eV": 1.14}, "shares_at_the_fermi_level_percent": {"Ca 3d": 61, "Ag 4d": 1, "the rest": 38}, "states_at_the_fermi_level_per_eV_per_atom_of_its_element": {"Ca 3d": 0.6, "Ag 4d": 0.022}}, "structure": {"cell": {"a": 9.571, "c": 8.194}, "sites": [["Ca", "16e", 0.0338, 0.1983, 0.3384], ["Ag", "4a", 0, 0, 0]], "relaxed_in": "r²SCAN", "starting_structure": "a calculated one from the Alexandria database"}, "ground_state": {"method": "r²SCAN", "program": "our DFT code", "energy_above_hull_meV_per_atom": null, "magnetic_order": "ferrimagnetic"}, "notes_on_the_results": {"notes": ["Within 1.5 eV of the Fermi level the density of states, per eV and atom and averaged over about 0.1 eV, is highest (1.44) at +1.25 eV. Within 1.5 eV of the Fermi level it is lowest (0.50) at the lower end of that range.", "The remaining notes are on the crystal's structure and ground state.", "The spin density's absolute value adds up to 1.40 μB per formula unit, and the moments within atomic spheres, without their signs, to 0.04. Before it's relaxed, this state lies 4.7 meV per atom below the one without spin, and 5.2 on a finer k-mesh. DFT often gives a metal weak moments that the real one lacks, so this one's may not be real.", "The energy above the hull has no value, since the competing phases weren't searched for spins that no one atom holds, which could lower them too. The crystal's state without spin lies at least 51 meV per atom above the hull, by our list of measured and predicted phases in the same method, and perhaps much more. Another structure of this formula, one from Alexandria in space group P-1, lies 9 meV per atom below the crystal's state without spin."]}, "run_times": {"this_property": ["Our DFT code, r²SCAN single point with density of states, 2 runs (10 atoms, 6×6×6 k-mesh, 11×11×11 k-mesh for the density of states, spin-polarised): 14 to 20 min each on 4 vCPUs (Intel Xeon).", "Our DFT code, r²SCAN single point with density of states, 2 runs (10 atoms, 6×6×6 k-mesh, 11×11×11 k-mesh for the density of states, spin-polarised): 5.0 to 6.1 min each on 16 vCPUs (Intel Xeon).", "Together these used 5.2 vCPU-hours.", "Of these, the runs added for the analysis of the shells (methods run: r²SCAN) used 2.9 vCPU-hours.", "Of these, the runs added for the analysis of the Fermi level (methods run: r²SCAN) used 2.3 vCPU-hours.", "A calculation may also rest on runs that weren't added for it."]}}